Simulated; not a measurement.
{"formula": "Pr4Si2O7Se3", "space_group": "I4_1/amd", "property": "elastic stiffness", "method": {"name": "r²SCAN, from the stresses under strains of about 1% with the atoms relaxed, at 0 K", "program": "our DFT code", "known_error": "In our tests of r²SCAN on semiconductors and insulators without moments, the bulk modulus was typically 6% from the measured one (167 crystals), and the shear modulus 4%, mostly too high (57)."}, "notes": ["The constants are the independent ones, in Voigt's notation, with x along a and y in the plane of a and b.", "The first three moduli are a polycrystal's, as Hill's means of Reuss's and Voigt's bounds, and they give the sound speeds and the Debye temperature. The hydrostatic bulk modulus is a single crystal's, in the limit of zero pressure. The minimum conductivity is Cahill's estimate of what vibrations alone would carry in the same solid fully disordered, at high temperature, and isn't the crystal's.", "An elastically stable crystal can still have unstable vibrations.", "With 4f held in the core, any softening from those electrons' order or their response to a strain is left out. In our tests on 19 such crystals of trivalent lanthanides, eight of them elements, the bulk modulus was typically 4% from the measured one.", "The remaining notes are on the crystal's structure and ground state.", "Pr is calculated as trivalent, with its 4f electrons held in the core, so their moment and levels are left out. Its PAW file is pslibrary's, regenerated with an added f projector that was set by agreement with VASP.", "Pr's filled 4f level can really lie above the anions' bands, and narrow the gap greatly.", "The gap in r²SCAN is usually too narrow, unless a real 4f level lies inside it."], "values": {"bulk_modulus_GPa": 111, "shear_modulus_GPa": 50.3, "young_modulus_GPa": 131, "poisson_ratio": 0.3, "elastically_stable": true, "elastic_constants_GPa": {"C11": 195, "C12": 74.3, "C13": 67.7, "C33": 189, "C44": 38.7, "C66": 57.4}, "density_g_per_cm3": 5.92, "hydrostatic_bulk_modulus_GPa": 111, "bulk_modulus_bounds_GPa": [111, 111], "shear_modulus_bounds_GPa": [49.1, 51.6], "universal_anisotropy_index": 0.25, "bulk_over_shear_modulus": 2.2, "young_moduli_along_x_y_z_GPa": [156, 156, 155], "linear_compressibilities_along_x_y_z_per_TPa": [2.91, 2.91, 3.21], "longitudinal_sound_speed_km_per_s": 5.48, "transverse_sound_speed_km_per_s": 2.92, "mean_sound_speed_km_per_s": 3.26, "debye_temperature_K": 377, "minimum_lattice_thermal_conductivity_W_per_m_K": 0.95}, "structure": {"origin_choice": 2, "cell": {"a": 12.203, "c": 14.601}, "sites": [["Pr", "16g", 0.1722, 0.4222, 0.875], ["Pr", "16h", 0, 0.0097, 0.3343], ["Si", "16h", 0, 0.1261, 0.094], ["O", "8e", 0, 0.25, 0.1385], ["O", "16h", 0, 0.0256, 0.1695], ["O", "32i", 0.1168, 0.1094, 0.0416], ["Se", "4a", 0, 0.75, 0.125], ["Se", "4b", 0, 0.25, 0.375], ["Se", "16f", 0.3532, 0, 0]], "relaxed_in": "r²SCAN", "starting_structure": "a calculated one from the Materials Project"}, "ground_state": {"method": "r²SCAN", "program": "our DFT code", "energy_above_hull_meV_per_atom": 0, "magnetic_order_without_4f_moments": "none"}, "run_times": {"this_property": ["Our DFT code, r²SCAN relaxation in a fixed cell for the elastic constants, 5 runs (64 atoms, 16 k-points): from 30 s (3 steps) to 2.3 min (6 steps) on 16 vCPUs (Intel Xeon), summing to 7.0 min."]}}